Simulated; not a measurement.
{"formula": "KBa3NpS6", "space_group": "R-3c", "property": "refractive index and optical absorption", "method": {"name": "r²SCAN+rVV10 by independent particles, moved to HSE06's gap, without excitons, local fields, phonons or spin–orbit coupling", "program": "dft", "known_error": "In our test on PbTe, whose gap spin–orbit coupling nearly closes, this method falsely made it a solar cell of 28% efficiency."}, "notes": ["In a magnet one shift for all transitions is crude, and those within an ion's own shell, which colour many such crystals, are missing. With Np, spin–orbit coupling could lower the edge by anything from almost nothing to about 1.2 eV, and no value from this spectrum is corrected for that. If p, d or f levels of Np form a band edge, spin–orbit coupling mixes them, which can brighten a weak or forbidden transition, though not one that parity forbids. r²SCAN+rVV10 misplaces the f levels of Np, so the transitions from or to them are unreliable.", "Spin–orbit coupling, which is left out, splits a partly filled f shell, and may change the gap and this spectrum markedly.", "The onsets share the error of HSE06's gap. We have no test on such magnets, and in our tests on four magnetic dioxides of actinides HSE06 missed the measured gap by 0.3 eV on average.", "Coordinates of k are in the reciprocal axes of the conventional cell.", "The remaining notes are on the crystal's structure and ground state.", "A partly filled 5f shell has several states in r²SCAN, and a calculation can end in one that is up to 0.1 eV per atom above the lowest, with another gap and another ranking of the magnetic orders.", "The ground state's moments on neptunium are the spins alone, without the orbital moments that spin–orbit coupling brings. The real moments on neptunium, and their order, may be quite different, or they may vanish.", "r²SCAN puts the filled 5f levels of neptunium too high and the empty ones too low, so the real gap may be much wider than r²SCAN's.", "The ground state's two gaps alone don't show whether spin–orbit coupling has inverted the bands.", "With spin–orbit coupling a gap in r²SCAN+rVV10 is usually too narrow, unless the bands are inverted, so it needn't be nearer the real one than the gap without.", "r²SCAN+rVV10 can choose the wrong magnetic order, or give one to a crystal that really has none."], "caution": "Some of these results are doubtful; see the notes after them.", "values": {"refractive_index_at_long_wavelengths": 2.32, "electronic_permittivity": 5.38, "refractive_index_at_589_nm": 2.56, "refractive_index_at_589_nm_by_polarisation": {"across c": 2.59, "along c": 2.51}, "birefringence_at_long_wavelengths": 0.079, "birefringence_at_589_nm": 0.079, "abbe_number": null, "onset_of_direct_absorption_at_1_per_μm_eV": 1.91, "onset_above_band_gap_eV": 0.02, "onset_of_direct_absorption_at_10_per_μm_eV": 2.56, "direct_absorption_at_589_nm_per_μm": 0.7, "efficiency_of_an_ideal_solar_cell_0.5_μm_thick_by_direct_absorption_percent": 20.9}, "structure": {"cell": {"a": 12.06, "c": 15.102}, "sites": [["K", "6a", 0, 0, 0.25], ["Ba", "18e", 0.3682, 0, 0.25], ["Np", "6b", 0, 0, 0], ["S", "36f", 0.026, 0.1895, 0.4001]], "relaxed_in": "r²SCAN+rVV10", "starting_structure": "a guess, made by putting other elements into another crystal's structure, and relaxing or resizing it with learned potentials"}, "ground_state": {"method": "r²SCAN+rVV10", "program": "dft", "energy_above_hull_meV_per_atom": 1, "magnetic_order": "antiferromagnetic"}, "notes_on_the_results": {"notes": ["Spin–orbit coupling takes much of r²SCAN+rVV10's gap, so this spectrum, which lacks it, may be far from the real one.", "Every transition is moved up by 0.94 eV, which makes the least direct gap 1.91 eV, as in HSE06. That is also its band gap, to within 0.02 eV.", "The transition across r²SCAN+rVV10's least direct gap, at a point near k = (0.03, 0.09, 1.06), is weak: its Kane energy 2|p|²/m is 0.02 eV, as a mean over polarisations (0.02 across c and 0.00 along c). The first transition at that point whose mean Kane energy is 1 eV or more lies 2.91 eV higher.", "The polarisations' onsets lie close together: their spread, from where one reaches 1 per μm to where all do, is 0.04 eV.", "Up to 9 eV, the mean ε₂, smoothed by 0.1 eV, has peaks of 3.1 at 2.7 eV, 5.1 at 5.9 eV and 5.6 at 8.6 eV.", "Light of 589 nm lies above the direct gap, so the index there is the real part of a complex one, which we haven't tested and which can change fast with the wavelength. The mean index rises by 0.2156 from 656 to 486 nm, for an Abbe number of 7.3, which doesn't count, since the crystal absorbs at or near those wavelengths.", "Sunlight (AM1.5G) offers 17.2 mA/cm² above the band gap of 1.89 eV, of which a film 500 nm thick on a mirror, with no reflection at its front, absorbs 14.3. With only the radiative loss of a perfect absorber with that gap, a film's efficiency would be 20.9%."]}, "run_times": {"this_property": ["HSE06 single point with band energies (22 atoms, 3×3×3 k-mesh, bands at 4 k-points, spin-polarised): 44 min on 16 vCPUs (Intel Xeon).", "HSE06 single point with band energies (22 atoms, 3×3×3 k-mesh, bands at 4 k-points, spin-polarised): 11 min on 32 vCPUs (Intel Xeon).", "PBEsol+U single point, 2 runs (22 atoms, 4 k-points, spin-polarised): 16 to 31 s each on 4 vCPUs (Intel Xeon).", "PBEsol+U search for the lowest filling of the orbitals (22 atoms, 4 k-points, spin-polarised, light settings): 95 s on 4 vCPUs (Intel Xeon).", "r²SCAN+rVV10 single point with independent-particle optics, 2 runs (22 atoms, 54 k-points, spin-polarised): 2.4 min (1 k-point for the optics, 89 empty bands) and 42 min (166 empty bands, k·p interpolation between the k-points) on 16 vCPUs.", "Together these used 30 vCPU-hours."]}}